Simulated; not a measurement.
{"formula": "Mg2Ir2Si", "space_group": "P4/mbm", "property": "plasma frequency and Fermi velocity", "method": {"name": "r²SCAN", "program": "The DFT code and BoltzTraP2 26.3.1", "known_error": "In our tests on 28 metals, its plasma frequencies missed the measured ones by 13% in the median and were mostly too high, most of all in the magnets Fe and FeSn, at 1.7 and 2.6 times the measured."}, "notes": ["BoltzTraP2 interpolated the bands from 315 irreducible k-points. The sums over the Fermi surface are at 300 K, without spin–orbit coupling. The plasma frequency is Drude's, unscreened. All electrons are taken to have one mean free path λ, which isn't calculated. Correlations that make electrons heavier are left out."], "structure": {"cell": {"a": 6.104, "c": 4.357}, "sites": [["Mg", "4g", 0.1645, 0.6645, 0], ["Ir", "4h", 0.3512, 0.8512, 0.5], ["Si", "2b", 0, 0, 0.5]], "relaxed_in": "r²SCAN", "starting_structure": "a calculated one from the Open Quantum Materials Database"}, "values": {"plasma_frequency_eV": 4.72, "rms_fermi_velocity_1e5_m_per_s": 5.65, "resistivity_times_mean_free_path_1e-16_ohm_m2": 14.1, "lowest_plasma_frequency_eV": 3.27, "highest_plasma_frequency_eV": 6.74, "resistivity_times_mean_free_path_along_best_axis_1e-16_ohm_m2": 7.22, "resistivity_times_mean_free_path_along_worst_axis_1e-16_ohm_m2": 26.8}, "ground_state": {"method": "r²SCAN", "program": "dft", "energy_above_hull_meV_per_atom": 39, "magnetic_order": "none"}, "notes_on_the_results": {"notes": ["The plasma frequency is 3.27 eV in the ab plane and 6.74 along c, with a root mean square of 4.72. On their own k-mesh, these sums have 0.43 states per eV and atom at the Fermi level.", "The resistivity times λ is 26.8 × 10⁻¹⁶ Ω m² in the ab plane and 7.22 along c, with a harmonic mean of 14.1.", "The remaining notes are on the crystal's structure and ground state.", "The crystal lies 39 meV per atom above another structure of this formula, one from our own calculations in space group C2/m."]}, "run_times": {"this_property": ["r²SCAN single point with band energies (10 atoms, 300 k-points, bands at 60 k-points): 21 s on 4 vCPUs (Intel Xeon).", "r²SCAN single point with band energies, 4 runs (10 atoms, 300 k-points): from 7 s to 28 s (both of those: bands at 320 k-points) on 16 vCPUs, summing to 58 s.", "BoltzTraP2, band interpolation and Boltzmann transport, 3 runs (10 atoms, 5 bands): from 5 s (60 irreducible k-points) to 5 s (315 irreducible k-points) on 4 vCPUs (Intel Xeon), summing to 15 s.", "Together these used 18 vCPU-minutes."]}}